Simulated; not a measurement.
{"formula": "Co4B6O13", "space_group": "I-43m", "property": "lattice thermal conductivity", "of": {"temperature_K": 600}, "method": {"name": "the phonons' Boltzmann equation with three-phonon, four-phonon and isotope scattering but none by spins, and wave-like tunnelling between branches, on forces from r²SCAN+U", "program": "The DFT code, phono3py 4.13 and FourPhonon 1.3, with our own scripts for the force constants and the isotopes' scattering", "known_error": "In our test of r²SCAN near 300 K on 44 crystals that are bonded in three dimensions, it lay typically 13% above single crystals' measured values and 50% above polycrystals', and one in ten was off by a factor of 2. None of those was a metal or a magnet, or held hydrogen. Our tests used an earlier version of our scripts."}, "notes": ["The crystal is taken as perfectly ordered, and any mixing of its elements on one kind of site, as in a solid solution, would usually lower the conductivity, and greatly if their masses differ widely.", "The conductivity is a mean over directions, for the perfect lattice as it is at 0 K, whether or not that survives to this temperature.", "The force constants were fitted to the forces in 48 randomly displaced supercells, with Born charges found by perturbation theory with PBEsol+U, on the crystal as relaxed in that, with a U of 3.32 eV on Co.", "The strongest bonds set the cubic forces' share, which says little of a loosely held atom.", "The carriers' medians are weighted by the heat that each mode carries, and that of the free path needn't be the product of the other two. These medians follow whichever modes still carry the heat, so more scattering can raise them.", "Branches are counted from the lowest at each wavevector.", "The phonons' mesh has 343 wavevectors, and a listed mode's share of the heat is that of all its equivalent wavevectors together. The modes nearest Γ also stand for the longer waves that the mesh misses, so their shares, and those of the lowest frequencies, depend on the mesh.", "Tunnelling between branches is in the conductivity, and is left out of the shares of the heat and of the medians.", "The grains' walls are taken to scatter every phonon.", "An element's sites are numbered in the order in which the structure lists them.", "The heat capacity and the diffusivity too are the vibrations' alone.", "Wavevectors q are in the reciprocal axes of the conventional cell.", "The remaining notes are on the crystal's structure and ground state.", "In our tests on oxides, the gap in r²SCAN with a U missed measured ones by 0.5 eV on average, and was about as often too wide as too narrow.", "r²SCAN+U can choose the wrong magnetic order, or give one to a crystal that really has none."], "structure": {"cell": {"a": 7.488}, "sites": [["Co", "8c", 0.1536, 0.1536, 0.1536], ["B", "12d", 0.25, 0.5, 0], ["O", "2a", 0, 0, 0], ["O", "24g", 0.1409, 0.1409, 0.4171]], "relaxed_in": "r²SCAN+U (U = 2.3 eV on Co)", "starting_structure": "a measured one from the Crystallography Open Database"}, "values": {"conductivity_W_per_m_K": 16, "isotopically_pure_conductivity_W_per_m_K": 16, "conductivity_in_100_nm_grains_W_per_m_K": 8.4, "frequency_below_which_heat_is_carried_in_100_nm_grains_cm-1": {"50%": 108, "90%": 599}, "percent_of_heat_by_the_lowest_three_branches_in_100_nm_grains": 70, "lattice_thermal_diffusivity_mm2_per_s": 4.3, "isochoric_heat_capacity_MJ_per_m3_K": 3.74, "heat_carriers": {"median_free_path_nm": null, "median_speed_km_per_s": 4.4, "median_lifetime_ps": null, "percent_of_heat_capacity_that_carries_half_the_heat": null}, "frequency_below_which_heat_is_carried_cm-1": {"50%": 78, "90%": 274}, "percent_of_heat_by_frequency_cm-1": {"0 to 100": 63, "100 to 200": 25, "200 to 300": 3, "300 to 400": 1, "400 to 500": 1, "500 to 600": 2, "over 600": 5}, "percent_of_heat_by_branch": {"1": 35, "2": 28, "3": 22, "4": 1, "5": 0, "6": 0, "7 to 69": 14}, "modes_that_carry_the_most_heat": [{"branch": 1, "at": "q = (1/7, 1/7, 0)", "equivalent_wavevectors": 12, "frequency_cm-1": 41, "speed_km_per_s": 4.5, "lifetime_ps": null, "percent_of_heat": null}, {"branch": 2, "at": "q = (1/7, 1/7, 0)", "equivalent_wavevectors": 12, "frequency_cm-1": 44, "speed_km_per_s": 4.8, "lifetime_ps": null, "percent_of_heat": null}, {"branch": 3, "at": "q = (1/7, 1/7, 0)", "equivalent_wavevectors": 12, "frequency_cm-1": 80, "speed_km_per_s": 8.5, "lifetime_ps": null, "percent_of_heat": null}, {"branch": 1, "at": "q = (2/7, 1/7, 1/7)", "equivalent_wavevectors": 24, "frequency_cm-1": 71, "speed_km_per_s": 4.3, "lifetime_ps": null, "percent_of_heat": null}, {"branch": 3, "at": "q = (2/7, 1/7, 1/7)", "equivalent_wavevectors": 24, "frequency_cm-1": 132, "speed_km_per_s": 7.3, "lifetime_ps": null, "percent_of_heat": null}, {"branch": 2, "at": "q = (2/7, 1/7, 1/7)", "equivalent_wavevectors": 24, "frequency_cm-1": 73, "speed_km_per_s": 4.4, "lifetime_ps": null, "percent_of_heat": null}, {"branch": 3, "at": "q = (2/7, 0, 0)", "equivalent_wavevectors": 6, "frequency_cm-1": 108, "speed_km_per_s": 7.9, "lifetime_ps": null, "percent_of_heat": null}, {"branch": 1, "at": "q = (3/7, 2/7, 1/7)", "equivalent_wavevectors": 48, "frequency_cm-1": 103, "speed_km_per_s": 3.3, "lifetime_ps": null, "percent_of_heat": null}], "heat_capacity_weighted_anharmonic_linewidth_percent_of_frequency": 1.8, "cubic_forces_at_classical_thermal_displacements_percent_of_harmonic": 15, "four_phonon_percent_of_heat_carrying_phonons_scattering": 7, "tunnelling_percent_of_conductivity": 6}, "ground_state": {"method": "r²SCAN+U", "program": "dft", "energy_above_hull_meV_per_atom": 0, "magnetic_order": "antiferromagnetic"}, "notes_on_the_results": {"notes": ["The isotopes' scattering is by Tamura's formula, with each atom's density of modes from our own sum over 14,492 wavevectors, in place of phono3py's widths.", "The forces are those of the antiferromagnetic state that was calculated, at 0 K. Its spins or orbitals then have less symmetry than the crystal, so the fit averages the force constants over their domains, and misses the harmonic forces by 0.8%. Heat that the spins carry is left out, and so is their scattering of phonons. That scattering would lower the lattice's part, above all where the spins are disordered. In our test at 300 K, MnF₂, MnO and MnTe, and NiO and Fe₂O₃ with a U, came out at 0.7 to 1.4 times their measured conductivities, but Cr₂O₃ at 3.4 times.", "The conductivity may not be converged, since the mesh of phonons has only 343 wavevectors.", "In a piezoelectric crystal single modes' lifetimes are sensitive to the dynamical quadrupoles, which are left out. So the listed modes have no lifetimes or shares of the heat, and only the speed is given for the carriers.", "The conductivity would be 8% higher without four-phonon scattering, and unchanged in the relaxation-time approximation.", "Our own correction for the longest sound waves, which phono3py's mesh samples poorly, gives 19% of the conductivity.", "Tunnelling isn't calculated again for the mean values without four-phonon scattering, with one isotope of each element and in grains, but is held at 1.0 W/(m K).", "By the fitted force constants, the lowest optical mode at Γ is 154 cm⁻¹, with 78% of its kinetic energy on Co and 19% on O (19% on O2); and the lowest mode of the waves that double the cell, at N, is 118 cm⁻¹, with 60% of its kinetic energy on Co, 30% on O (30% on O2) and 10% on B.", "A separate calculation of its harmonic spectrum, by frozen waves, found no imaginary mode at its own wavevectors."]}, "run_times": {"this_property": ["Drawing of randomly displaced supercells: 2 s on 4 vCPUs (AMD EPYC).", "r²SCAN+U single point, 52 runs (spin-polarised): from 16 s (69 atoms, 4 k-points) to 77 s (115 atoms, 9 k-points) on 16 vCPUs (AMD EPYC), summing to 28 min.", "PBEsol+U single point, 4 runs (23 atoms, spin-polarised): from 11 s (3×3×3 k-mesh, light settings) to 20 s (4×4×4 k-mesh) on 4 vCPUs (AMD EPYC), summing to 60 s.", "PBEsol+U single point (23 atoms, 192 k-points, spin-polarised): 21 s on 16 vCPUs (AMD EPYC).", "PBEsol+U search for the lowest filling of the orbitals, 2 runs (23 atoms, spin-polarised, light settings): 12 s (16 k-points) and 34 s (3×3×3 k-mesh) on 4 vCPUs (AMD EPYC).", "PBEsol+U relaxation (23 atoms, 4×4×4 k-mesh, spin-polarised, 6 steps): 17 s on 16 vCPUs (AMD EPYC).", "PBEsol+U single point with band energies, 2 runs (23 atoms, 192 k-points, spin-polarised): 27 s (bands at 57 k-points) and 32 s (bands at 27 k-points) on 16 vCPUs.", "PBEsol+U DFPT permittivity and Born charges with their ground state (23 atoms, 45 k-points, spin-polarised): 1.9 min on 16 vCPUs (AMD EPYC).", "phono3py and FourPhonon, phonon Boltzmann transport with three-phonon scattering and randomly sampled four-phonon processes, after a fit of force constants to given forces (23 atoms, 343 three-phonon q-points): 2.9 min on 16 vCPUs (Intel Xeon).", "Together these used 9.2 vCPU-hours."]}}